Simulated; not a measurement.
{"formula": "Co2PdPt6", "space_group": "C2/m", "property": "Bader charges", "method": {"name": "r²SCAN, with Bader's analysis of the density", "program": "our DFT code", "known_error": "In our tests on over 100 crystals, our DFT code's and VASP's mean charges of an element differed by 0.01 e in the median, and by about 0.3 e at most, in perchlorates, where our DFT code's match a calculation with all the electrons."}, "notes": ["Sites are numbered by element in the order of the structure's list, and are given only where an element's atoms differ by 0.05 e or more.", "A Bader charge is not an oxidation state: in a salt it's usually smaller, and in an alloy it also counts how the atoms share the space.", "Our own script averages the atoms' charges, and gives any maximum of the density on a bond between two like atoms of a non-metal or metalloid to those atoms.", "Electrons between the atoms, as in an electride, count as an atom's unless the density has a maximum there.", "The values leave out spin–orbit coupling.", "The remaining notes are on the crystal's structure and ground state.", "r²SCAN puts the magnetic metals Cr, Fe and Co too low in energy beside many of their compounds, so one that has been made can seem unstable, most of all where that element is among its competing phases.", "r²SCAN can give a metal moments that are too large, or that the real one lacks, and can choose the wrong order."], "structure": {"cell": {"a": 8.659, "b": 3.874, "c": 8.214, "beta": 108.58}, "sites": [["Co", "4i", 0.332, 0, 0.778], ["Pd", "2a", 0, 0, 0], ["Pt", "4i", 0.0034, 0, 0.6716], ["Pt", "4i", 0.3297, 0, 0.4444], ["Pt", "4i", 0.3329, 0, 0.1083]], "relaxed_in": "r²SCAN", "starting_structure": "a calculated one from the Alexandria database"}, "values": {"mean_charges_e": {"Co": 0.73, "Pd": 0.0, "Pt": -0.24}, "charges_of_unlike_sites_e": {"Pt1": -0.23, "Pt2": -0.19, "Pt3": -0.3}, "mean_basin_volumes_Å3": {"Co": 10.0, "Pd": 14.1, "Pt": 16.1}}, "ground_state": {"method": "r²SCAN", "program": "our DFT code", "energy_above_hull_meV_per_atom": 39, "magnetic_order": "ferromagnetic"}, "run_times": {"this_property": ["Our DFT code, r²SCAN single point with Bader charges (9 atoms, 675 k-points, spin-polarised): 69 s on 16 vCPUs (AMD EPYC)."]}}